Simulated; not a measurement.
{"formula": "Ca2NbMoO6", "space_group": "C2/m", "property": "effective masses", "method": {"name": "r²SCAN+U without spin–orbit coupling or phonons, as the bare bands' conductivity masses, averaged over each edge's carriers at 300 K", "program": "The DFT code and BoltzTraP2 26.3.1"}, "notes": ["A carrier's mass is the harmonic mean over directions.", "The distance to the next band is the least at one k-point, among the states within 0.1 eV of the edge.", "The masses are averaged over magnetic domains.", "The moments are held in their order, which a real crystal may have lost at 300 K. Another order, even of nearly the same energy, can halve or double a heavy mass.", "These masses can depend strongly on the U, and with the same U two codes differed by a quarter in one of our tests. Real carriers in such a crystal may hop as small polarons, which are left out.", "The remaining notes are on the crystal's structure and ground state.", "A non-collinear magnetic order, of which none was calculated, may be lower.", "The gap in r²SCAN+U may be too narrow, but a U on Mo or W can also open a gap in a crystal that is really a metal.", "r²SCAN+U can choose the wrong magnetic order, or give one to a crystal that really has none."], "caution": "Some of these results are doubtful; see the notes after them.", "structure": {"cell": {"a": 9.619, "b": 5.617, "c": 5.599, "beta": 125.11}, "sites": [["Ca", "4i", 0.2505, 0, 0.772], ["Nb", "2a", 0, 0, 0], ["Mo", "2d", 0, 0.5, 0.5], ["O", "4i", 0.2403, 0, 0.3474], ["O", "8j", 0.0598, 0.2451, 0.8186]], "relaxed_in": "r²SCAN+U (U = 2.7 eV on Mo)", "starting_structure": "a calculated one from the Alexandria database"}, "values": {"electron_mass_mₑ": 0.95, "electron_masses_by_direction_mₑ": {"normal to the bc plane": 0.69, "along b": 1.2, "along c": 1.2}, "electron_density_of_states_mass_mₑ": 2.0, "effective_density_of_conduction_states_at_300_K_per_cm3": 7.1e+19, "distance_to_the_next_conduction_band_of_its_spin_eV": 0.14, "hole_mass_mₑ": 3.9, "hole_masses_by_direction_mₑ": {"at 12° from the normal to the bc plane": 2.3, "along b": 5.8, "at 12° from c": 6.3}, "hole_density_of_states_mass_mₑ": 5.4, "effective_density_of_valence_states_at_300_K_per_cm3": 3.2e+20, "distance_to_the_next_valence_band_of_its_spin_eV": 0.14}, "ground_state": {"method": "r²SCAN+U", "program": "dft", "energy_above_hull_meV_per_atom": 0, "magnetic_order": "antiferromagnetic"}, "notes_on_the_results": {"notes": ["The magnetic cell is twice as large as the crystal's primitive cell. That folds the bands, so the next band can be the same one, brought from another wavevector."], "on_the_method": {"known_error": "We have no test on magnets or on bands as narrow as its holes', whose masses depend strongly on the functional and the U, and whose real carriers often hop as small polarons."}}, "run_times": {"this_property": ["r²SCAN+U single point with band energies, 5 runs (20 atoms, 150 k-points, spin-polarised): from 39 s (bands at 110 k-points) to 55 s (bands at 320 k-points) on 16 vCPUs (AMD EPYC), summing to 3.8 min.", "BoltzTraP2, band interpolation and Boltzmann transport (20 atoms, 12 bands, 640 irreducible k-points): 12 s on 4 vCPUs (AMD EPYC).", "Together these used 62 vCPU-minutes."]}}